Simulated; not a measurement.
{"formula": "CaAl2O4", "space_group": "P2_1/m", "property": "point defect", "of": {"defect": "Cl on O's site", "site": ["O", "2e", 0.0424, 0.25, 0.6969]}, "method": {"name": "r²SCAN supercell at one k-point, searched from several starting structures in PBEsol, relaxed in VASP, given its energies by single points in our DFT code, corrected for its size, and set against HSE06's band edges", "program": "VASP 6.6.1 for the supercells' structures, with our DFT code for their energies, our DFT code for the band edges and the permittivity, and pydefect 0.10.1 for the correction", "known_error": "Twenty donors' levels were 0.15 eV from measured ones on average, but the seven deeper than 0.1 eV were 0.4 off and the worst 1.4; formation energies were 0.5 eV off for Schottky and Frenkel pairs, nearly all in halides, and a like calculation of neutral oxygen vacancies was 0.8 eV off. All those tests but the oxygen vacancies' had VASP's energies for the supercells, and not our DFT code's. The cells weren't relaxed again in our DFT code, which would usually change the energies only slightly."}, "notes": ["The remaining notes are on the crystal's structure and ground state.", "The gap in r²SCAN is typically 20 to 30% too narrow, by our tests."], "caution": "Some of these results are doubtful; see the notes after them.", "values": {"host_band_gap_eV": 6.88, "stable_charges": [1, 0], "further_charges_may_be_stable": true, "transition_levels": [{"charges": "+1/0", "above_valence_band_eV": null, "below_conduction_band_eV": null}], "formation_energy_with_fermi_level_at_valence_band_top_eV": {"+1": -1.05, "0": null}, "formation_energy_with_fermi_level_in_mid_gap_eV": 2.39, "growth_for_these_energies": {"favours_the_defect": "most", "chemical_potentials_from_elements_at_0_K_eV": {"Cl": -3.93, "O": -5.51}, "in_equilibrium_with": ["elemental Al", "solid Al₂O₃ from the Materials Project", "solid Ca₆Al₇O₁₆Cl from the Materials Project"]}, "unpaired_electrons": {"+1": 0, "0": 1}}, "structure": {"cell": {"a": 5.559, "b": 3.762, "c": 7.052, "beta": 101.4}, "sites": [["Ca", "2e", 0.2312, 0.25, 0.4282], ["Al", "2e", 0.3464, 0.25, 0.8712], ["Al", "2e", 0.8442, 0.25, 0.8877], ["O", "2e", 0.0424, 0.25, 0.6969], ["O", "2e", 0.1433, 0.25, 0.0746], ["O", "2e", 0.5568, 0.25, 0.6934], ["O", "2e", 0.6421, 0.25, 0.0715]], "relaxed_in": "r²SCAN", "starting_structure": "a calculated one from the Materials Project"}, "ground_state": {"method": "r²SCAN", "program": "our DFT code", "energy_above_hull_meV_per_atom": 0, "magnetic_order": "none"}, "notes_on_the_results": {"notes": ["Charges from +1 to −1 were calculated, in a supercell of 112 atoms whose images lie 11.0 Å apart. There, at one mean-value k-point, away from Γ, VASP relaxed ten defect structures with PBEsol, and then, with r²SCAN, the best at each charge that the defect held. A relaxation stops, often at its first step in the second functional, once it is predicted to gain under 4 meV more in the first or 8 meV in the second, and that gain is counted. One that runs out of steps may have up to 50 meV left. The size correction (after Kumagai and Oba) uses a static permittivity of 8.9 to 10.4 by axis. Of three sites it is on the one that is lowest at a charge of +1, by 0.64 and 2.51 eV in PBEsol. Its other charges were started only there, and on another site its levels may differ. Of the four sites that O has, only three were calculated.", "Aligned by the mean electrostatic potential, HSE06's valence-band top lies 0.81 eV below r²SCAN's, and its conduction-band bottom 0.36 eV above r²SCAN's, whose gap is 5.71 eV with the supercell's settings. Unless it is said below, a deep level stays put while those edges move, so its depth changes by that edge's shift.", "The formation energies and levels are from single points in our DFT code with r²SCAN, at the same k-point, on the structures that VASP relaxed: the perfect cell's and the defect's at charges of +1 and 0, and also as the trapped electron distorts it. The elements' energies are our DFT code's too, as the chemical potentials are. The structures, the spins, the orbitals that decide which states count and the relaxation that follows a capture are VASP's. So are r²SCAN's own gap and band edges above.", "It isn't known whether the defect can turn negative.", "At a charge of +1, it has 2 Al at 2.28 to 2.32 Å, 3 Ca at 2.50 to 2.62 Å and 1 O at 2.77 Å, where O had 2 Al at 1.89 Å, 3 Ca at 2.34 to 2.47 Å and 1 O at 2.69 Å, and lies 0.3 Å off the site. At a charge of 0 the defect has the localised electron. It is shared by two Ca, which close from 3.33 to 3.08 Å and hold 27% and 22% of its orbital.", "The following capture's numbers are only for information, and aren't settled, since the energy of one of its two charges isn't. At a charge of 0 the defect can capture a hole from the valence-band top, which frees 5.67 eV. The atoms then move, by 2.3 amu^½ Å in mass-weighted distance, and give 1.11 eV to phonons, so the emission peaks at 4.56 eV. Of that relaxation, 0.36 eV is the correction for the cell's size, mostly for the ions' polarisation beyond it. The motion and its forces are only those within the cell. By the forces that set off that motion, the phonons' mean energy is 63 meV, and so the Huang–Rhys factor is 18. That makes the band 0.62 eV wide at half its height in the cold, and 0.68 eV at 300 K. The two states' parabolas cross 4.7 eV up, which is the classical barrier to capture without light. Any error in HSE06's gap passes into these energies.", "At a charge of 0 the electron is loosely trapped. In our tests such ones came out up to 1.1 eV deeper than in HSE06, so that charge's energy and levels aren't settled.", "These numbers aren't settled, and are only for information. With the Fermi level at the valence-band top, the formation energy came out at 4.62 eV at a charge of 0. A localised carrier's energy is from an orbital of the distorted cell without it, and moves with its band edge from r²SCAN to HSE06. Counted from the valence-band top, the runs put the level (+1/0) at 5.67 eV.", "Cl₂ and O₂ are taken as no richer than at 1000 K and 1 bar, and all else is at 0 K. With the Fermi level less than 1.05 eV above the valence-band top its energy is below zero, so it would form until it had pushed the Fermi level back.", "Only the nearest neighbours are listed, so longer bonds may be left out. HSE06 often makes so wide a gap too narrow, by a few tenths of an eV or, in the widest, by over 2 eV, so levels may lie further from one edge or both than is given, and one just inside the true gap may be missed. The edges' error also passes into the formation energies of charged states, and of those with a shallow or localised carrier."]}, "run_times": {"this_property": ["Our DFT code, r²SCAN single point, 5 runs: from 4 s (14 atoms, 60 k-points) to 79 s (112 atoms, 1 k-point) on 4 vCPUs, summing to 3.4 min.", "Our DFT code, HSE06 single point with band energies (14 atoms, 36 k-points, bands at 4 k-points): 27 s on 16 vCPUs (AMD EPYC).", "Our DFT code, r²SCAN single point with band energies, 2 runs (14 atoms, 128 k-points): 10 s (bands at 4 k-points) and 12 s (bands at 18 k-points) on 4 vCPUs.", "Our DFT code, r²SCAN DFPT Γ-point phonons, permittivity and Born charges with their ground state (14 atoms, 60 k-points, further k-points of its own for the field's response): 17 s on 16 vCPUs (AMD EPYC).", "pydefect, finite-size charge corrections, 14 runs: 2 to 4 s each on 4 vCPUs, summing to 36 s.", "Its runs, timed or not, include those on the perfect crystal, and any on an element, but not those behind its hull of competing phases."]}}